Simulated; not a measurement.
{"formula": "CuO", "space_group": "I4/m", "property": "lattice thermal conductivity", "of": {"temperature_K": 600}, "method": {"name": "the phonons' Boltzmann equation with three-phonon, four-phonon and isotope scattering but none by spins, and wave-like tunnelling between branches, on forces from r²SCAN", "program": "The DFT code, phono3py 4.13 and FourPhonon 1.3, with our own scripts for the force constants", "known_error": "In our test of r²SCAN near 300 K on 44 crystals that are bonded in three dimensions, it lay typically 13% above single crystals' measured values and 50% above polycrystals', and one in ten was off by a factor of 2. None of those was a metal or a magnet, or held hydrogen."}, "notes": ["The conductivity is a mean over directions, for the perfect lattice as it is at 0 K, whether or not that survives to this temperature.", "The force constants were fitted to the forces in 68 randomly displaced supercells, with Born charges found by perturbation theory with PBEsol+U, on the crystal as relaxed in that, with a U of 7 eV on Cu.", "The strongest bonds set the cubic forces' share, which says little of a loosely held atom.", "The carriers' medians are weighted by the heat that each mode carries, and that of the free path needn't be the product of the other two. These medians follow whichever modes still carry the heat, so more scattering can raise them.", "The carriers' speed along a direction is only its part that way, and the figures that name no direction are of the mean.", "Branches are counted from the lowest at each wavevector.", "The phonons' mesh has 1,274 wavevectors, and a listed mode's share of the heat is that of all its equivalent wavevectors together. The modes nearest Γ also stand for the longer waves that the mesh misses, so their shares, and those of the lowest frequencies, depend on the mesh.", "Tunnelling between branches is in the conductivity, and is left out of the shares of the heat and of the medians.", "The heat capacity and the diffusivity too are the vibrations' alone.", "Wavevectors q are in the reciprocal axes of the conventional cell. After ≡ comes the shortest equivalent one.", "The remaining notes are on the crystal's structure and ground state.", "r²SCAN binds monovalent Cu in oxides too weakly against divalent Cu and the metal, by about 0.1 eV for each Cu atom in our test against measurement. So it makes Cu₂O unstable against CuO and Cu, though the real one is stable.", "r²SCAN can choose the wrong magnetic order, or give one to a crystal that really has none."], "caution": "The crystal's structure or ground state is in some doubt; see the notes after the results.", "values": {"conductivity_W_per_m_K": 11, "conductivity_by_axis_W_per_m_K": {"a": 7.9, "b": 7.9, "c": 18}, "isotopically_pure_conductivity_W_per_m_K": 11, "conductivity_in_100_nm_grains_W_per_m_K": 7.0, "conductivity_by_axis_within_one_100_nm_grain_W_per_m_K": {"a": 4.4, "b": 4.4, "c": 12}, "frequency_below_which_heat_is_carried_in_100_nm_grains_cm-1": {"50%": 93, "90%": 240}, "percent_of_heat_by_the_lowest_three_branches_in_100_nm_grains": 65, "lattice_thermal_diffusivity_mm2_per_s": 3.2, "isochoric_heat_capacity_MJ_per_m3_K": 3.46, "heat_carriers": {"median_free_path_nm": 42, "median_speed_km_per_s": 2.9, "median_lifetime_ps": 12, "percent_of_heat_capacity_that_carries_half_the_heat": 0.99}, "heat_carriers_along_the_best_direction": {"median_speed_km_per_s": 2.7, "median_lifetime_ps": 8.5, "percent_of_heat_capacity_that_carries_half_the_heat": 1.0}, "heat_carriers_along_the_worst_direction": {"median_speed_km_per_s": 2.3, "median_lifetime_ps": 23, "percent_of_heat_capacity_that_carries_half_the_heat": 0.26}, "frequency_below_which_heat_is_carried_cm-1": {"50%": 66, "90%": 196}, "percent_of_heat_by_frequency_cm-1": {"0 to 50": 38, "50 to 100": 33, "100 to 150": 12, "150 to 200": 8, "200 to 250": 5, "250 to 300": 2, "over 300": 3}, "percent_of_heat_by_branch": {"1": 27, "2": 33, "3": 17, "4": 2, "5": 2, "6": 3, "7 to 24": 16}, "modes_that_carry_the_most_heat": [{"branch": 2, "at": "q = (1/7, 0, 0)", "equivalent_wavevectors": 4, "frequency_cm-1": 21, "speed_km_per_s": 3.0, "lifetime_ps": 290, "percent_of_heat": 6.9}, {"branch": 2, "at": "q = (1/7, 1/7, 0)", "equivalent_wavevectors": 4, "frequency_cm-1": 30, "speed_km_per_s": 3.0, "lifetime_ps": 150, "percent_of_heat": 3.0}, {"branch": 2, "at": "q = (0, 0, 1/13)", "equivalent_wavevectors": 2, "frequency_cm-1": 22, "speed_km_per_s": 3.2, "lifetime_ps": 220, "percent_of_heat": 2.8}, {"branch": 1, "at": "q = (0, 0, 1/13)", "equivalent_wavevectors": 2, "frequency_cm-1": 22, "speed_km_per_s": 3.2, "lifetime_ps": 220, "percent_of_heat": 2.8}, {"branch": 1, "at": "q = (1/7, 0, 1/13)", "equivalent_wavevectors": 8, "frequency_cm-1": 26, "speed_km_per_s": 3.0, "lifetime_ps": 70, "percent_of_heat": 2.7}, {"branch": 3, "at": "q = (1/7, 0, 1/13)", "equivalent_wavevectors": 8, "frequency_cm-1": 59, "speed_km_per_s": 6.7, "lifetime_ps": 13, "percent_of_heat": 2.5}, {"branch": 3, "at": "q = (1/7, 0, 0)", "equivalent_wavevectors": 4, "frequency_cm-1": 31, "speed_km_per_s": 4.5, "lifetime_ps": 39, "percent_of_heat": 2.0}, {"branch": 2, "at": "q = (2/7, 0, 0)", "equivalent_wavevectors": 4, "frequency_cm-1": 42, "speed_km_per_s": 3.0, "lifetime_ps": 98, "percent_of_heat": 1.6}], "heat_capacity_weighted_anharmonic_linewidth_percent_of_frequency": 2.6, "cubic_forces_at_classical_thermal_displacements_percent_of_harmonic": 28, "four_phonon_percent_of_heat_carrying_phonons_scattering": 14, "tunnelling_percent_of_conductivity": 3}, "structure": {"cell": {"a": 6.839, "c": 3.862}, "sites": [["Cu", "8h", 0.0994, 0.2873, 0], ["O", "8h", 0.1755, 0.6402, 0]], "relaxed_in": "r²SCAN", "starting_structure": "a calculated one from the Alexandria database"}, "ground_state": {"method": "r²SCAN", "program": "dft", "energy_above_hull_meV_per_atom": 86, "magnetic_order": "antiferromagnetic"}, "notes_on_the_results": {"notes": ["The forces are those of the antiferromagnetic state that was calculated, at 0 K. Its spins then have less symmetry than the crystal, so the fit averages the force constants over their domains, and misses the harmonic forces by 3.7%. Heat that the spins carry is left out, and so is their scattering of phonons. That scattering would lower the lattice's part, above all where the spins are disordered. In our test at 300 K, MnF₂, MnO and MnTe, and NiO and Fe₂O₃ with a U, came out at 0.7 to 1.4 times their measured conductivities, but Cr₂O₃ at 3.4 times.", "The conductivity would be 18% higher without four-phonon scattering, and 2% lower in the relaxation-time approximation.", "Our own correction for the longest sound waves, which phono3py's mesh samples poorly, gives 12% of the conductivity.", "The grains' walls are taken to scatter every phonon. The conductivity in grains includes 0.34 W/(m K) of tunnelling, which was calculated again with the walls' scattering added to the modes' widths. The values by axis within one grain include tunnelling.", "Tunnelling isn't calculated again for the mean values without four-phonon scattering and with one isotope of each element, but is held at 0.34 W/(m K).", "By the fitted force constants, the lowest optical mode at Γ is 117 cm⁻¹, moving the atoms mostly perpendicular to c, with 97% of its kinetic energy on Cu; and the lowest mode of the waves that double the cell, at the zone-boundary point q = (0, 0, 1) ≡ (1, 0, 0), is 61 cm⁻¹, moving the atoms mostly perpendicular to c, with 77% of its kinetic energy on Cu and 23% on O. A mode can be low because its atoms are heavy, so these shares needn't show which atom is held most loosely.", "A separate calculation of its harmonic spectrum, by frozen waves, found no imaginary mode at its own wavevectors.", "The remaining notes are on the crystal's structure and ground state.", "The crystal lies 86 meV per atom above another structure of this formula, one from the Materials Project in space group C2/c. That structure was calculated in its measured magnetic order, which our search of orders doesn't reach.", "A non-collinear magnetic order, of which none was calculated, is likely to be lower.", "In its magnetic order, a distortion strains the crystal by up to 0.3% and shifts atoms by up to 0.02 Å, which is averaged out in the structure that is given.", "Without a U, the gap in r²SCAN of a compound with moments on an open d shell can be several times too narrow."]}, "run_times": {"this_property": ["Drawing of randomly displaced supercells: 2 s on 4 vCPUs (Intel Xeon).", "r²SCAN single point, 72 runs (spin-polarised): from 63 s (64 atoms, 32 k-points) to 6.3 min (80 atoms, 60 k-points) on 16 vCPUs (Intel Xeon), summing to 3.0 h.", "PBEsol+U single point, 4 runs (16 atoms, spin-polarised): from 10 s to 30 s (both of those: 36 k-points, light settings) on 4 vCPUs (Intel Xeon), summing to 80 s.", "PBEsol+U single point (16 atoms, 245 k-points, spin-polarised): 41 s on 16 vCPUs (Intel Xeon).", "PBEsol+U search for the lowest filling of the orbitals, 2 runs (16 atoms, 18 k-points, spin-polarised, light settings): 13 to 16 s each on 4 vCPUs (Intel Xeon).", "PBEsol+U relaxation (16 atoms, 60 k-points, spin-polarised, 6 steps): 23 s on 16 vCPUs (Intel Xeon).", "PBEsol+U single point with band energies, 3 runs (16 atoms, 245 k-points, spin-polarised): from 46 s (bands at 30 k-points) to 74 s (bands at 372 k-points) on 16 vCPUs (Intel Xeon), summing to 2.8 min.", "PBEsol+U DFPT permittivity and Born charges with their ground state (16 atoms, 144 k-points, further k-points of its own for the field's response, spin-polarised): 3.5 min on 16 vCPUs (Intel Xeon).", "phono3py and FourPhonon, phonon Boltzmann transport with three-phonon scattering and randomly sampled four-phonon processes, after a fit of force constants to given forces (8 atoms, 1,274 three-phonon q-points): 3.8 min on 16 vCPUs (AMD EPYC).", "Together these used 51 vCPU-hours."]}}